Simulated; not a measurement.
{"formula": "TbRhSi3", "space_group": "I4mm", "property": "Seebeck coefficient against doping and temperature", "of": {"carriers": "holes"}, "method": {"name": "Boltzmann equation at a constant relaxation time, on HSE06's bands without spin–orbit coupling, as our own script fitted them to its levels and r²SCAN's", "program": "Our DFT code and BoltzTraP2 26.3.1", "known_error": "In our tests on five undoped semimetals at 300 K, it had the wrong sign in two, and missed the measured coefficients by 8 to 79 μV/K, while it gave another, Fe₂VAl, a false gap of about 1 eV. In later tests with our DFT code on ScAs and WSi₂, whose bands overlap by over 1 eV, it had the right signs, and missed their small coefficients by up to 7 μV/K. Our only test on a doped crystal whose bands overlap by over 0.1 eV in r²SCAN was Cu₃SbSe₄, which is really a semiconductor, and there it missed measured coefficients by up to 370 μV/K. Those tests were with spin–orbit coupling."}, "notes": ["Each mass is that of one parabolic band with as many holes and the same conductivity or Seebeck coefficient. Those are of the holes alone, and count the undoped crystal's own among them.", "The values without an axis are for grains of all orientations side by side.", "While one sign of carrier conducts, the coefficient depends on how the relaxation time changes with energy, and not on its length. The second set of values has scattering in proportion to the density of states, which in doped crystals missed measurements by more, nearly always falling short, and sometimes had the wrong sign. Among undoped semimetals it had the measured sign in CoSi, NbP, NbAs, TaAs and ScAs, but on r²SCAN's bands not in Fe₂VAl.", "Doping only moves the Fermi level in the static crystal's bands, which is crude at 10²¹ per cm³. Phonon drag and polarons are left out, and whether the crystal can be so doped or so heated isn't calculated.", "The remaining notes are on the crystal's structure and ground state.", "Tb is calculated as trivalent, with its 4f electrons held in the core, so their moment and levels are left out. Its PAW file is pslibrary's, regenerated with an added f projector that was set by agreement with VASP."], "caution": "Some of these results are doubtful; see the notes after them.", "structure": {"cell": {"a": 4.156, "c": 9.76}, "sites": [["Tb", "2a", 0, 0, 0], ["Rh", "2a", 0, 0, 0.3452], ["Si", "2a", 0, 0, 0.5829], ["Si", "4b", 0, 0.5, 0.2337]], "relaxed_in": "r²SCAN", "starting_structure": "a calculated one from the Materials Project"}, "values": {"net_doping_per_cm3": [1e+18, 1e+19, 1e+20, 1e+21], "seebeck_coefficient_microvolt_per_K": {"300 K": [2, 2, 2, 1], "600 K": [3, 3, 3, 2], "900 K": [4, 4, 4, 3]}, "seebeck_coefficient_with_scattering_by_density_of_states_microvolt_per_K": {"300 K": [5, 5, 5, 3], "600 K": [8, 8, 8, 5], "900 K": [9, 9, 9, 7]}, "seebeck_coefficient_by_axis_microvolt_per_K": {"a": {"300 K": [1, 1, 1, 0], "600 K": [1, 1, 1, 0], "900 K": [0, 0, 0, -1]}, "c": {"300 K": [5, 5, 5, 4], "600 K": [9, 9, 9, 8], "900 K": [13, 13, 13, 12]}}, "conductivity_over_relaxation_time_1e18_per_ohm_m_s": {"300 K": [450, 450, 450, 460], "600 K": [450, 450, 450, 460], "900 K": [450, 450, 450, 450]}, "conductivity_over_relaxation_time_by_axis_1e18_per_ohm_m_s": {"a": {"300 K": [490, 490, 490, 490], "600 K": [490, 490, 490, 490], "900 K": [480, 480, 480, 480]}, "c": {"300 K": [370, 370, 380, 390], "600 K": [370, 370, 380, 390], "900 K": [370, 370, 370, 390]}}, "undoped_seebeck_coefficient_microvolt_per_K": {"300 K": 2, "600 K": 3, "900 K": 4}, "undoped_seebeck_coefficient_with_scattering_by_density_of_states_microvolt_per_K": {"300 K": 5, "600 K": 8, "900 K": 9}, "undoped_seebeck_coefficient_by_axis_microvolt_per_K": {"a": {"300 K": 1, "600 K": 1, "900 K": 0}, "c": {"300 K": 5, "600 K": 9, "900 K": 13}}, "undoped_conductivity_over_relaxation_time_1e18_per_ohm_m_s": {"300 K": 450, "600 K": 450, "900 K": 450}, "undoped_conductivity_over_relaxation_time_by_axis_1e18_per_ohm_m_s": {"a": {"300 K": 490, "600 K": 490, "900 K": 480}, "c": {"300 K": 370, "600 K": 370, "900 K": 370}}, "undoped_carriers_of_each_sign_per_cm3": {"300 K": 3.7e+21, "600 K": 3.7e+21, "900 K": 3.8e+21}, "fermi_level_below_the_valence_band_top_eV": {"300 K": [1.1, 1.1, 1.1, 1.17], "600 K": [1.1, 1.1, 1.11, 1.17], "900 K": [1.1, 1.1, 1.11, 1.17]}, "conductivity_mass_in_electron_masses": {"300 K": [0.49, 0.49, 0.49, 0.49], "600 K": [0.5, 0.5, 0.5, 0.5], "900 K": [0.51, 0.51, 0.51, 0.51]}, "seebeck_mass_in_electron_masses": {"300 K": [1.0, 1.0, 1.0, 0.87], "600 K": [1.0, 1.0, 1.0, 0.87], "900 K": [0.99, 0.99, 0.98, 0.88]}, "highest_power_factor_over_relaxation_time_1e10_W_per_m_K2_s": {"300 K": 0.13, "600 K": 0.5, "900 K": 0.71}, "doping_at_that_power_factor_per_cm3": {"300 K": 1e+17, "600 K": 1e+17, "900 K": 1e+17}, "seebeck_coefficient_at_that_power_factor_microvolt_per_K": {"300 K": 2, "600 K": 3, "900 K": 4}, "overlap_of_these_bands_eV": 2.37}, "ground_state": {"method": "r²SCAN", "program": "our DFT code", "energy_above_hull_meV_per_atom": 6, "magnetic_order_without_4f_moments": "none"}, "notes_on_the_results": {"notes": ["The bands are r²SCAN's, corrected by a fit to HSE06's own levels at 60 k-points. Near the edges the fit misses a point that is left out of it by about 6 meV, on average.", "The bands have an overlap of 2.37 eV, against an overlap of 2.05 eV in r²SCAN. A narrow gap or an overlap can change much with the method, and these results with it. The 4f electrons of Tb are held in the core. That leaves out their moments, which would scatter the carriers, and their levels, which may lie in the gap and trap them.", "Within 0.3 eV of their top, the valence bands have maxima at a point near k = (0, 0, 0.87) (2 valleys). Here k is in the reciprocal axes of the conventional cell. Valleys with a barrier of under 15 meV between them count as one.", "These bands leave out spin–orbit coupling, which our DFT code can't give with the PAW files that we made to hold 4f in the core. It would change the coefficient wherever it splits or moves a band's edge. In VASP's r²SCAN, the bands have an overlap of 2.03 eV with it, and an overlap of 2.03 eV without.", "BoltzTraP2 interpolated the bands from 820 k-points that symmetry leaves distinct, and misses further points in and around the overlap by about 8 meV.", "If the real crystal has a gap, even HSE06 may leave it too narrow or closed, since the structure was relaxed without one, which can move the bonds that set it.", "The undoped crystal's own electrons and holes change the coefficient by 10 μV/K or more up to 10²¹ per cm³ at 300 K, up to 10²¹ at 600 K and up to 10²¹ at 900 K, and the second set's often at heavier doping and lower temperature too. Those values hang on the overlap, and on giving electrons and holes the same relaxation time.", "The undoped values hang on the overlap, and the coefficient above all on the assumption that electrons and holes have the same relaxation time.", "The highest power factor is sought among the dopings of 10¹⁷ to 10²¹ per cm³ that give the coefficient the carriers' own sign, and leave the Fermi level within 0.5 eV of the overlap. At 300, 600 and 900 K it is still rising at one of those limits. At 300, 600 and 900 K its coefficient is under 100 μV/K in size, so the carriers' own conduction of heat would leave a poor thermoelectric."]}, "run_times": {"this_property": ["Our DFT code, r²SCAN single point with band energies, 7 runs (5 atoms, 600 k-points): from 8 s (bands at 12 k-points) to 19 s (bands at 265 k-points) on 4 vCPUs (AMD EPYC), summing to 97 s.", "Gaussian-process model of a hybrid's correction to the bands, 3 runs: 1 to 2 s each on 4 vCPUs (AMD EPYC), summing to 5 s.", "Our DFT code, HSE06 single point with band energies, 2 runs (5 atoms, 75 k-points, light settings): 68 s (bands at 20 k-points) and 90 s (bands at 28 k-points) on 16 vCPUs (AMD EPYC).", "BoltzTraP2, band interpolation and Boltzmann transport (5 atoms, 8 bands, 820 irreducible k-points): 43 s on 4 vCPUs (AMD EPYC).", "BoltzTraP2, band interpolation and search for valleys (5 atoms, 8 bands, 820 irreducible k-points): 36 s on 4 vCPUs (AMD EPYC).", "Together these used 54 vCPU-minutes."]}}